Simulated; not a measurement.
{"formula": "KBaMnO4", "space_group": "Pnma", "property": "magnetic ordering temperature, exchange couplings and magnons", "method": {"name": "r²SCAN+U (U = 1.7 eV on Mn) fit to collinear orders' energies, with a classical Monte Carlo", "program": "The DFT code and UppASD 6.0.2", "known_error": "On oxides and fluorides with a U it was mostly too low, and came within a quarter of the measured ordering temperature for 7 of 9 in our first test but only 1 of 11 in a second, where it gave 0.1 to 2 times the measured one, and it was far too high for a ferromagnetic iodide."}, "notes": ["These values belong to the calculated collinear order, which may well not be the real one, and another order would have others.", "The couplings are from the energies of collinear orders, with the relaxed crystal held. 15 runs were made, in cells of up to 56 atoms. The k-meshes have 12 to 24 points.", "The Curie–Weiss temperature is much rougher than an ordering temperature, and can have the wrong sign where couplings compete.", "A coupling's neighbours are the number of such pairs that an atom of its first site has, on average.", "With the same couplings, quantum spins S would have mean-field and Curie–Weiss temperatures (S + 1)/S times as large as these classical ones.", "With a U the couplings and magnons may still be too strong. Classical spins order too low, which can hide that in the temperature.", "The remaining notes are on the crystal's structure and ground state.", "In our tests on oxides, the gap in r²SCAN with a U missed measured ones by 0.5 eV on average, and was about as often too wide as too narrow.", "r²SCAN+U can choose the wrong magnetic order, or give one to a crystal that really has none."], "caution": "Some of these results are doubtful; see the notes after them.", "values": {"curie_temperature_K": 2.8, "mean_field_temperature_K": 4.3, "curie_weiss_temperature_K": 4.3, "model_keeps_the_order": true, "magnon_bandwidth_meV": 2.5, "mean_spins_with_what_they_induce_μB": {"Mn": 2.0}, "chief_couplings": [{"pair": "Mn–Mn", "distance_Å": 4.93, "neighbours": 2, "J_meV": -0.04}, {"pair": "Mn–Mn", "distance_Å": 5.21, "neighbours": 2, "J_meV": 0.22}, {"pair": "Mn–Mn", "distance_Å": 5.34, "neighbours": 2, "J_meV": -0.09}, {"pair": "Mn–Mn", "distance_Å": 5.8, "neighbours": 2, "J_meV": 0.07}, {"pair": "Mn–Mn", "distance_Å": 5.91, "neighbours": 4, "J_meV": 0.09}, {"pair": "Mn–Mn", "distance_Å": 7.8, "neighbours": 4, "J_meV": 0.11}]}, "structure": {"cell": {"a": 7.779, "b": 5.802, "c": 10.285}, "sites": [["K", "4c", 0.1584, 0.25, 0.0807], ["Ba", "4c", 0.4906, 0.25, 0.8072], ["Mn", "4c", 0.2327, 0.25, 0.4184], ["O", "4c", 0.0156, 0.25, 0.4189], ["O", "4c", 0.3047, 0.25, 0.5743], ["O", "8d", 0.197, 0.51, 0.8428]], "relaxed_in": "r²SCAN+U (U = 1.7 eV on Mn)", "starting_structure": "a calculated one from the Materials Project"}, "ground_state": {"method": "r²SCAN+U", "program": "dft", "energy_above_hull_meV_per_atom": 0, "magnetic_order": "ferromagnetic", "kind_of_order_is_decided_in_this_method": false}, "notes_on_the_results": {"notes": ["They are fitted to E = −Σ J e·e over pairs of unit vectors, so a positive J favours parallel spins. There are 7 couplings, out to 7.8 Å, which take in those of longer bonds. Of the couplings, 1 is too small to tell from none, and taken as none. The fit misses the energies by 0.00 meV per spin, where those energies span 1.2 meV per spin.", "All of one atom's couplings add up to: Mn +1.10 meV.", "This order isn't quite stable in the model, but cooling it in UppASD finds nothing that is lower by a thousandth of its energy.", "In one direction its order has next to no stiffness, since its layers or chains are hardly coupled or since couplings cancel, and a lone layer or chain of such spins never quite orders. So the Monte Carlo's figure is only an estimate: the temperature at which the order spreads across the finite sample that was simulated, or across one of its layers. Whether and where the real crystal orders would depend on its anisotropy and on quantum fluctuations, which are left out.", "The magnons are from linear spin-wave theory without anisotropy, and some spins twist almost freely, at least in one direction, so no stiffness is given for the long waves.", "The remaining notes are on the crystal's structure and ground state.", "The magnetic order is undecided, since the lowest states are too close to rank with confidence.", "The gap depends on the order: in r²SCAN+U and on the same k-points, another state, with opposed spins and no net moment, has a gap that is 0.11 eV wider."]}, "run_times": {"this_property": ["r²SCAN+U single point, 3 runs (28 atoms, 24 k-points, spin-polarised): 35 to 51 s each on 4 vCPUs (AMD EPYC), summing to 2.3 min.", "r²SCAN+U single point, 12 runs (spin-polarised): from 15 s (28 atoms, 24 k-points) to 40 s (56 atoms, 16 k-points) on 16 vCPUs (AMD EPYC), summing to 4.8 min.", "UppASD, classical Heisenberg Monte Carlo temperature scan with the model's ground state and spin waves (4 spins and 32 couplings per cell, supercells of some thousands of spins): 24 s on 16 vCPUs (Intel Xeon).", "Together these used 93 vCPU-minutes."]}}